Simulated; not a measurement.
{"formula": "Ba2Pt6GaSn", "space_group": "C2/m", "property": "electric field gradients and quadrupole couplings", "method": {"name": "r²SCAN", "program": "dft", "known_error": "These runs use's own PAW data, which differ from the ground state's."}, "notes": ["The gradients are for atoms at rest. Vzz is the tensor's principal value of largest size. A coupling is the size of eQVzz/h, for the isotope's tabulated quadrupole moment Q (Stone, IAEA, INDC(NDS)-0833, 2021). A site's number counts its element's sites in the structure's order.", "Spin–orbit coupling is left out, which can move the gradients at and beside Pt and Sn. In our tests it moved some heavy elements' by next to nothing, and Bi's in Bi₂Se₃ by over half."], "caution": "Some of these results are doubtful; see the notes after them.", "structure": {"cell": {"a": 12.62, "b": 5.632, "c": 8.649, "beta": 131.55}, "sites": [["Ba", "4i", 0.2549, 0, 0.6989], ["Pt", "4i", 0.2468, 0, 0.1119], ["Pt", "8j", 0.0302, 0.2457, 0.7848], ["Ga", "2a", 0, 0, 0], ["Sn", "2d", 0, 0.5, 0.5]], "relaxed_in": "r²SCAN", "starting_structure": "a calculated one from the Alexandria database"}, "values": {"sites": {"Ba": {"Vzz_1e21_V_per_m2": 2.76, "asymmetry": 0.33, "isotope": "137Ba", "quadrupole_coupling_size_MHz": 15.7, "highest_NQR_line_MHz": 8.01}, "Pt1": {"Vzz_1e21_V_per_m2": -20.2, "asymmetry": 0.36, "Vzz_axis": "at 25° to its shortest bond (to Ga)"}, "Pt2": {"Vzz_1e21_V_per_m2": -22.5, "asymmetry": 0.31, "Vzz_axis": "at 34° to its shortest bond (to Ga)"}, "Ga": {"Vzz_1e21_V_per_m2": -10.9, "asymmetry": 0.04, "isotope": "69Ga", "quadrupole_coupling_size_MHz": 45.2, "highest_NQR_line_MHz": 22.6}, "Sn": {"Vzz_1e21_V_per_m2": -17.9, "asymmetry": 0.04}}}, "ground_state": {"method": "r²SCAN", "program": "dft", "energy_above_hull_meV_per_atom": 55, "magnetic_order": "none"}, "notes_on_the_results": {"notes": ["By Löwdin's projections in the DFT code, Pt1's d orbitals hold 9.09 electrons, and dxy + dx²−y² − (dxz + dyz)/2 − dz² is +0.20, with z along the axis of Vzz; Pt2's d orbitals hold 9.11 electrons, and dxy + dx²−y² − (dxz + dyz)/2 − dz² is +0.16, with z along the axis of Vzz. These counts move charge from anions to cations, so they compare only between sites with like neighbours, and to about 0.03 electron. A positive imbalance makes Vzz more positive, but uneven p orbitals, which aren't counted, often outweigh it.", "The gradient at Pt1 and Pt2 is what is left of large parts that cancel.", "At Ba, Ga and Sn, a coarser mesh of k-points may change the gradient by up to a quarter, or by 0.04 × 10²¹ V/m² where it is small.", "We haven't compared a gradient at Pt1 and Pt2 with measurement, so the known error doesn't cover it."]}, "run_times": {"this_property": ["r²SCAN single point with electric field gradients (10 atoms, 1,792 k-points): 38 s on 16 vCPUs (Intel Xeon).", "r²SCAN single point with electric field gradients on a coarser k-mesh as a check (10 atoms, 864 k-points): 77 s on 4 vCPUs (Intel Xeon).", "r²SCAN single point (10 atoms, 384 k-points): 20 s on 16 vCPUs (AMD EPYC).", "Together these used 21 vCPU-minutes."]}}